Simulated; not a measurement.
{"formula": "YRh2Ga3", "space_group": "P6/mmm", "property": "relaxed structure and formation energy", "method": {"name": "r²SCAN", "program": "dft", "known_error": "On alloys and other crystals with few anions or none in our tests, it missed measured formation enthalpies by 0.05 eV per atom and volumes by 1.5% on average. Its competing phases and elements may have used any of our builds. Put on one zero, their energies agreed within 0.13 meV per atom in nine of ten, but about one magnetic run in fifty ended in another state."}, "notes": ["A learned potential took the relaxation's first steps, and DFT finished it. No distortion of lower symmetry was looked for, except any that an order of spins or orbitals brings, so the crystal may be unstable against one.", "The hull is built from a list of measured and predicted phases of these elements, in the same method. Most of those were relaxed by a learned potential and then loosely by DFT, which in a few left the potential's cell as it was.", "In our tests the cohesive energies of 22 transition metals missed by 0.4 eV per atom on average, and a compound carries its elements' errors in proportion.", "The states at the Fermi level are averaged over about 0.1 eV.", "The formation energy is relative to hcp Y (ferromagnetic in r²SCAN, unlike the real metal; the moments lower that metal by about 40 meV per Y atom), fcc Rh and α-Ga.", "Our list of phases has no other structure of this formula, so none was compared."], "structure": {"cell": {"a": 5.345, "c": 4.098}, "sites": [["Y", "1a", 0, 0, 0], ["Rh", "2c", "1/3", "2/3", 0], ["Ga", "3g", 0.5, 0, 0.5]], "relaxed_in": "r²SCAN", "before_relaxation": {"source": "a calculated one from the Alexandria database", "space_group": "P6/mmm", "cell": {"a": 5.391, "c": 4.135}, "sites": [["Y", "1a", 0, 0, 0], ["Rh", "2c", "1/3", "2/3", 0], ["Ga", "3g", 0.5, 0, 0.5]]}}, "values": {"formation_energy_eV_per_atom": -0.789, "energy_above_hull_meV_per_atom": 62, "cohesive_energy_eV_per_atom": 4.71, "band_gap_eV": 0.0, "states_at_fermi_level_per_eV_per_atom": 0.57, "unenhanced_sommerfeld_coefficient_mJ_per_K2_per_mol_of_atoms": 1.33, "density_g_per_cm3": 8.25, "volume_Å3_per_atom": 16.9, "magnetic_order": "none", "dimensions_of_bonding": 3, "is_polar": false, "nearest_neighbours_Å": {"Rh–Ga": 2.56, "Y–Rh": 3.09}, "neighbours": {"Y": "6 Rh at 3.09 Å and 12 Ga at 3.37 Å", "Rh": "6 Ga at 2.56 Å, 3 Rh at 3.09 Å and 3 Y at 3.09 Å", "Ga": "4 Rh at 2.56 Å, 4 Ga at 2.67 Å and 4 Y at 3.37 Å [icosahedron]"}, "lowest_mixture_of_other_formulas": [{"formula": "Y2Rh3Ga5", "space_group": "Ibam", "share_of_atoms": 0.833, "formation_energy_eV_per_atom": -0.876, "structure_is_from": "OQMD"}, {"formula": "RhGa", "space_group": "Pm-3m", "share_of_atoms": 0.167, "formation_energy_eV_per_atom": -0.727, "structure_is_from": "the Materials Project"}], "energy_above_that_mixture_meV_per_atom": 62}, "notes_on_the_results": {"notes": ["No lower state came from starting with parallel or opposed spins."]}, "run_times": {"relaxation_and_ground_state": ["The learned potential PET-MAD, first guess at the structure, which DFT may not use (6 atoms): 13 s on 4 vCPUs (Intel Xeon).", "r²SCAN single point, 12 runs: from 5 s (6 atoms, 432 k-points, light settings) to 18 s (12 atoms, 245 k-points, spin-polarised, light settings) on 4 vCPUs (AMD EPYC), summing to 1.9 min.", "r²SCAN single point, 2 runs (12 atoms, spin-polarised, light settings): 12 s (216 k-points) and 14 s (240 k-points) on 16 vCPUs (AMD EPYC).", "r²SCAN relaxation (6 atoms, 441 k-points, 5 steps): 8 s on 4 vCPUs (AMD EPYC).", "r²SCAN single point with band energies (6 atoms, 640 k-points, bands at 171 k-points): 12 s on 4 vCPUs (AMD EPYC).", "Together these used 17 vCPU-minutes."]}}